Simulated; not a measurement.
{"fragment": "cyclo[CH2CH2CH2CH2CH2]", "formula": "C5H10", "face": "Cu(111)", "about": "Part of a network of reactions for the thermal atomic layer deposition of Cu on itself. The slab was cut from the crystal at rev-vdW-DF2's lattice (a = 3.608 Å), and is 6.2 Å thick, with its lowest 50% of atoms held. In rev-vdW-DF2's tests of this slab with Cl, CO and an adatom, a finer k-mesh than the energies' moved an energy of adsorption by up to 0.02 eV (1.4%), a wider cell (where the site was the same) by 0.03 eV (2.2%), and more held layers by 0.04 eV (3.0%), where the percentages are of those energies' mean size.", "method": "Plane-wave PAW DFT. rev-vdW-DF2 made the structures and vibrations, from starts that learned potentials proposed, and r²SCAN+rVV10, optB88-vdW and RPBE are single points on those structures. optB88-vdW is close kin to rev-vdW-DF2, so their agreement shows little, and RPBE has no dispersion, so it binds large fragments too weakly. A star marks what is adsorbed. Each fragment is alone in its cell on a clean face, where a film that grows is crowded and rough. Energies are electronic, with no zero-point energy unless they say so. The slab is Cu64, with its lowest 32 atoms held, in a cell of 0.90 nm² by 25 Å, with a dipole correction. Its k-mesh is 2×2 shifted for structures and 4×4 shifted for energies, which are extrapolated from a Gaussian smearing of 0.2 eV. Each energy had a search for lower electronic states. rev-vdW-DF2's also tested for a magnet, and the other methods have spin only where it found one. Free molecules and solids were relaxed in rev-vdW-DF2 too, in cells and meshes of their own, and each method has one cutoff for them and the slab. Atoms count as bonded within 1.22 times the sum of their covalent radii plus 0.1 Å, and hollows of different stacking aren't told apart. Wavenumbers are with the slab held still, so by the reduced mass the stretch of a bond to one of its atoms is too low, by up to about half where that atom is much the lighter.", "search": "The learned potential PET-MAD relaxed 112 starts, which were made by docking it at random sites. It then tried 96 changes to the lowest. Another learned potential relaxed 144 more starts. DFT relaxed 5 of the proposed structures.", "known_errors": ["Against 9 binding energies of H, O and small molecules on Ru, Rh and Ir, derived from measurements, the mean absolute error was 0.33 eV (29% of the mean size) in rev-vdW-DF2, 0.49 (43%) in r²SCAN+rVV10, 0.33 (29%) in optB88-vdW and 0.29 (25%) in RPBE. In rev-vdW-DF2, all of them were too strong. RPBE's error is mostly that of NH₃ and two alkanes, which it binds too weakly or not at all. In rev-vdW-DF2, 7 differences between them of over 0.2 eV (0.61 on average) were 25% off, and 100% had the right sign. So rev-vdW-DF2 missed our pass mark (0.2 eV and 25%, with differences under 50% off and 85% right in sign). Trends between faces are barely tested. No measured case had a halogen, a precursor or a large ligand, or was on Mo or a compound.", "A random 75 early fragments were searched again, about three times as hard and from another seed. In rev-vdW-DF2 that found a state over 0.1 eV lower (3% of a mean formation energy) in 6 of them, by at most 0.8 eV. The larger ones among them had had about 50 to 65 starts on PET-MAD, where later ones have 112."], "adsorption_energy_eV": {"reaction": "cyclo[CH2CH2CH2CH2CH2](g) → cyclo[CH2CH2CH2CH2CH2]*", "rev-vdW-DF2": -0.44, "r²SCAN+rVV10": -0.58, "optB88-vdW": -0.55, "RPBE": 0.31, "range": "0.89 eV, 189% of their mean size (0.14 eV without RPBE)", "signs": "differ, but only by RPBE's"}, "formation_energy_eV": {"reaction": "5 CH4(g) → cyclo[CH2CH2CH2CH2CH2]* + 5 H2(g)", "rev-vdW-DF2": 3.02, "r²SCAN+rVV10": 3.35, "optB88-vdW": 2.93, "RPBE": 4.41, "range": "1.48 eV, 43% of their mean size (0.42 eV without RPBE)", "signs": "agree"}, "desorption": {"about": "Whole, by detailed balance with an ideal gas, assuming that every collision sticks with no barrier, on 15 sites a nm². It may react sooner. The adsorbate's atoms vibrate harmonically on a rigid slab, with imaginary modes and those under 50 cm⁻¹ raised to that, which understates the entropy of what is loosely bound.", "°C": [200, 300, 400], "rev-vdW-DF2_zero_point_change_on_adsorbing_eV": -0.03, "free_energy_of_adsorption_at_10_Pa_eV": {"rev-vdW-DF2": [0.67, 0.9, 1.12], "r²SCAN+rVV10": [0.54, 0.76, 0.99], "optB88-vdW": [0.57, 0.79, 1.02]}, "log10_rate_constant_per_s": {"rev-vdW-DF2": [11.1, 11.8, 12.3], "r²SCAN+rVV10": [9.7, 10.7, 11.3], "optB88-vdW": [10.0, 10.9, 11.5], "range": [1.4, 1.1, 1.0]}, "unbound_at_this_structure_or_too_weakly_bound_for_a_rate_in": ["RPBE"]}, "in_rev-vdW-DF2": {"bonded": "no bond to the slab", "bonds_to_the_slab_Å": "none, and the nearest contact is 2.25 Å", "own_bonds_Å": {"C1–C4": 1.54, "C4–C7": 1.55, "C7–C10": 1.54, "C1–C13": 1.53, "C10–C13": 1.53}, "bader_charge_e": -0.04, "bader_charges_e": {"C1": 0.04, "C4": 0.03, "C7": 0.02, "C10": 0.04, "C13": 0.03}, "work_function_eV": {"clean": 5.02, "with_it": 4.58}, "largest_move_of_a_slab_atom_Å": 0.02, "wavenumbers_cm-1": "18 37 52 59 68 78 87 264 530 603 726 793 838 871 885 894 930 961 1016 1030 1138 1151 1175 1183 1223 1254 1259 1270 1292 1300 1401 1411 1423 1429 1447 2745 2797 2818 2925 2929 2962 2971 2977 2982 2992", "structure_Å": "C1 0.00 0.00 3.79; H2 -0.25 0.98 3.36; H3 0.01 0.12 4.89; C4 -0.99 -1.10 3.37; H5 -1.37 -0.89 2.35; H6 -1.88 -1.14 4.02; C7 -0.18 -2.42 3.37; H8 -0.57 -3.16 4.09; H9 -0.26 -2.91 2.37; C10 1.28 -2.03 3.66; H11 2.00 -2.63 3.08; H12 1.52 -2.19 4.72; C13 1.36 -0.54 3.33; H14 2.22 -0.02 3.77; H15 1.44 -0.41 2.22"}, "run_times": ["a search for a fragment's poses with the learned potential PET-MAD (79 atoms): 660 s on 16 vCPUs (AMD EPYC).", "relaxations with a learned potential, and not DFT (79 atoms): 21 s on one shared H100.", "rev-vdW-DF2 relaxation of a slab, 6 runs (64 to 79 atoms): 33 to 440 s each on 16 vCPUs (AMD EPYC, Intel Xeon).", "rev-vdW-DF2 single point on a slab, with a search for lower electronic states, 3 runs (64 to 79 atoms): 22 to 369 s each on 16 vCPUs (AMD EPYC).", "r²SCAN+rVV10 single point on a slab, with a search for lower electronic states, 2 runs (64 to 79 atoms): 210 to 274 s each on 16 vCPUs (AMD EPYC).", "optB88-vdW single point on a slab, with a search for lower electronic states, 2 runs (64 to 79 atoms): 73 to 198 s each on 16 vCPUs (Intel Xeon).", "RPBE single point on a slab, with a search for lower electronic states, 2 runs (64 to 79 atoms): 50 to 79 s each on 16 vCPUs (AMD EPYC).", "rev-vdW-DF2 force constants of an adsorbate by finite differences in the DFT code, 3 runs (79 atoms): 324 to 1,786 s each on 16 vCPUs (AMD EPYC, Intel Xeon)."]}